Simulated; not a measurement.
{"formula": "HgZnS2", "space_group": "Pmn2_1", "property": "band gap under pressure", "method": {"name": "r²SCAN, from cells of slightly less and more volume with the shape and atoms relaxed, at 0 K", "program": "dft", "known_error": "In our tests of r²SCAN on nine mostly stiff crystals without moments, the gap's dE/d ln V was on average 1.0 eV from the measured one and its dE/dP 7 meV per GPa, though a soft crystal's error per GPa can be many times that."}, "notes": ["The slopes leave out spin–orbit coupling, which can change them."], "caution": "The crystal's structure or ground state is in some doubt; see the notes after the results.", "structure": {"cell": {"a": 3.959, "b": 8.032, "c": 5.66}, "sites": [["Hg", "2a", 0, 0.1402, 0], ["Zn", "2a", 0, 0.6165, 0.0062], ["S", "2a", 0, 0.3956, 0.7342], ["S", "2a", 0, 0.8606, 0.7869]], "relaxed_in": "r²SCAN", "starting_structure": "a calculated one from the Alexandria database"}, "values": {"gap_slope_with_pressure_meV_per_GPa": 35.0, "gap_slope_with_log_volume_eV": -2.33, "least_direct_gap_slope_with_log_volume_eV": -2.33, "hydrostatic_bulk_modulus_GPa": 66.6}, "ground_state": {"method": "r²SCAN", "program": "dft", "energy_above_hull_meV_per_atom": 31, "band_gap_eV": 0.87, "band_gap_with_spin_orbit_eV": 0.86, "magnetic_order": "none"}, "notes_on_the_results": {"notes": ["With 2% less and more volume (steps of 0.02 in ln V), and the shape and atoms relaxed, the pressure changes by +1.39 and −1.27 GPa, which is a bulk modulus of 66.6 GPa. Each 1% of volume changes a by 0.39%, b by 0.30% and c by 0.31%.", "The r²SCAN gap changes by +47 meV when squeezed and by −46 meV when stretched, so dE/d ln V is −2.33 eV and dE/dP is 35.0 meV per GPa.", "The gap stays direct, so the least direct gap has nearly the same slope.", "The remaining notes are on the crystal's structure and ground state.", "Without spin–orbit coupling, a narrow gap in r²SCAN of a compound of Sb, Te, Hg or Tl can be too wide as well as too narrow."]}, "run_times": {"this_property": ["r²SCAN relaxation in a fixed cell, 6 runs (8 atoms, 210 k-points): from 10 s (2 steps) to 17 s (5 steps) on 16 vCPUs (AMD EPYC), summing to 74 s.", "r²SCAN single point with band energies, 3 runs (8 atoms, 120 k-points, bands at 58 k-points): 21 to 23 s each on 4 vCPUs (AMD EPYC), summing to 66 s.", "Together these used 24 vCPU-minutes."]}}